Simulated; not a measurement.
{"formula": "CaSn4Se5", "space_group": "Immm", "property": "band gap", "method": {"name": "HSE06, without phonons or spin–orbit coupling, but for the values that name the coupling", "program": "dft"}, "notes": ["HSE06's band edges were sought on its k-mesh, at points where the ground state's bands lie at or near their edges, and where its own levels pointed to a narrower gap. So a place that symmetry doesn't fix is usually taken from those bands, and is only rough.", "The change that spin–orbit coupling makes to the gap is from HSE06 made self-consistent with it.", "Coordinates of k are in the reciprocal axes of the conventional cell.", "The remaining notes are on the crystal's structure and ground state.", "The ground state's two gaps alone don't show whether spin–orbit coupling has inverted the bands."], "caution": "Some of these results are doubtful; see the notes after them.", "values": {"band_gap_eV": 0.29, "gap_type": "indirect", "valence_top_at": "near k = (0, 0.48, 0)", "conduction_bottom_at": "zone-boundary point k = (0.5, 0.5, 0)", "least_direct_gap_eV": 0.4, "least_direct_gap_at": "near k = (0, 0.48, 0)", "band_gap_with_spin_orbit_eV": 0.24, "least_direct_gap_with_spin_orbit_eV": 0.3}, "structure": {"cell": {"a": 4.233, "b": 5.978, "c": 21.229}, "sites": [["Ca", "2a", 0, 0, 0], ["Sn", "4i", 0, 0, 0.2007], ["Sn", "4i", 0, 0, 0.4007], ["Se", "2d", 0.5, 0, 0.5], ["Se", "4j", 0.5, 0, 0.0977], ["Se", "4j", 0.5, 0, 0.2997]], "relaxed_in": "r²SCAN+rVV10", "starting_structure": "a calculated one from the Alexandria database"}, "ground_state": {"method": "r²SCAN+rVV10", "program": "dft", "energy_above_hull_meV_per_atom": 51, "band_gap_eV": 0.14, "band_gap_with_spin_orbit_eV": 0.09, "magnetic_order": "none"}, "notes_on_the_results": {"notes": ["In so narrow a gap the coupling may have inverted the bands, which this calculation doesn't check."], "on_the_method": {"known_error": "In our tests on 27 semiconductors to which it gave under 1 eV, HSE06 missed the measured gap by 0.2 eV on average."}}, "run_times": {"this_property": ["HSE06 single point with band energies, 10 runs (10 atoms): from 79 s (25 k-points, bands at 7 k-points) to 4.5 min (48 k-points, bands at 10 k-points) on 16 vCPUs, summing to 30 min.", "HSE06+SOC single point with band energies, 4 runs (10 atoms, 48 k-points): from 9.8 min (bands at 3 k-points) to 20 min (bands at 10 k-points) on 32 vCPUs (AMD EPYC), summing to 64 min.", "Together these used 42 vCPU-hours."]}}